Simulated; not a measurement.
{"formula": "Ta2RuPt6", "space_group": "C2/m", "property": "electric field gradients and quadrupole couplings", "method": {"name": "r²SCAN", "program": "dft", "known_error": "These runs use's own PAW data, which differ from the ground state's."}, "notes": ["The gradients are for atoms at rest. Vzz is the tensor's principal value of largest size. A coupling is the size of eQVzz/h, for the isotope's tabulated quadrupole moment Q (Stone, IAEA, INDC(NDS)-0833, 2021). A site's number counts its element's sites in the structure's order.", "Spin–orbit coupling is left out, which can move the gradients at and beside Ta and Pt. In our tests it moved some heavy elements' by next to nothing, and Bi's in Bi₂Se₃ by over half."], "caution": "Some of these results are doubtful; see the notes after them.", "values": {"sites": {"Ta": {"Vzz_1e21_V_per_m2": 4.75, "asymmetry": 0.96, "isotope": "181Ta", "quadrupole_coupling_size_MHz": 364, "highest_NQR_line_MHz": 70.3}, "Ru": {"Vzz_1e21_V_per_m2": -5.03, "asymmetry": 0.38, "isotope": "101Ru", "quadrupole_coupling_size_MHz": 56.0, "highest_NQR_line_MHz": 16.4}, "Pt1": {"Vzz_1e21_V_per_m2": -9.06, "asymmetry": 0.06, "Vzz_axis": "towards a neighbouring Pt"}, "Pt2": {"Vzz_1e21_V_per_m2": -5.77, "asymmetry": 0.14, "Vzz_axis": "at 76° to its shortest bond (to Ta)"}, "Pt3": {"Vzz_1e21_V_per_m2": 4.47, "asymmetry": 0.26, "Vzz_axis": "at 16° to its shortest bond (to Ta)"}}}, "structure": {"cell": {"a": 12.034, "b": 3.886, "c": 6.279, "beta": 108.78}, "sites": [["Ta", "4i", 0.4421, 0, 0.6824], ["Ru", "2a", 0, 0, 0], ["Pt", "4i", 0.1027, 0, 0.6668], ["Pt", "4i", 0.2176, 0, 0.3374], ["Pt", "4i", 0.3359, 0, 0.9938]], "relaxed_in": "r²SCAN", "starting_structure": "a calculated one from the Alexandria database"}, "ground_state": {"method": "r²SCAN", "program": "dft", "energy_above_hull_meV_per_atom": 70, "magnetic_order": "none"}, "notes_on_the_results": {"notes": ["By Löwdin's projections in the DFT code, Pt1's d orbitals hold 8.90 electrons, and dxy + dx²−y² − (dxz + dyz)/2 − dz² is −0.04, with z along the axis of Vzz; Pt2's d orbitals hold 8.91 electrons, and dxy + dx²−y² − (dxz + dyz)/2 − dz² is +0.01, with z along the axis of Vzz; Pt3's d orbitals hold 8.89 electrons, and dxy + dx²−y² − (dxz + dyz)/2 − dz² is +0.06, with z along the axis of Vzz. These counts move charge from anions to cations, so they compare only between sites with like neighbours, and to about 0.03 electron. A positive imbalance makes Vzz more positive, but uneven p orbitals, which aren't counted, often outweigh it.", "The gradient at Pt1, Pt2 and Pt3 is what is left of large parts that cancel.", "At Ta and Ru, a coarser mesh of k-points may change the gradient by up to a quarter, or by 0.04 × 10²¹ V/m² where it is small.", "We haven't compared a gradient at Pt1, Pt2 and Pt3 with measurement, so the known error doesn't cover it.", "Where the asymmetry is near 1, Vzz's sign and axis say little."]}, "run_times": {"this_property": ["r²SCAN single point with electric field gradients (9 atoms, 3,087 k-points): 79 s on 16 vCPUs (Intel Xeon).", "r²SCAN single point with electric field gradients on a coarser k-mesh as a check (9 atoms, 1,470 k-points): 2.8 min on 4 vCPUs (Intel Xeon).", "r²SCAN single point (9 atoms, 640 k-points): 16 s on 16 vCPUs (AMD EPYC).", "Together these used 37 vCPU-minutes."]}}